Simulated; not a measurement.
{"formula": "SrZrF6", "space_group": "Fm-3m", "property": "band gap", "method": {"name": "HSE06, without phonons or spin–orbit coupling, but for the values that name the coupling", "program": "dft"}, "caution": "The crystal's structure or ground state is in some doubt; see the notes after the results.", "values": {"band_gap_eV": 9.34, "gap_type": "direct", "valence_top_at": "Γ", "conduction_bottom_at": "Γ", "least_direct_gap_eV": 9.34, "band_gap_with_spin_orbit_eV": 9.3}, "structure": {"cell": {"a": 8.864}, "sites": [["Sr", "4a", 0, 0, 0], ["Zr", "4b", 0.5, 0.5, 0.5], ["F", "24e", 0.2726, 0, 0]], "relaxed_in": "r²SCAN", "starting_structure": "a calculated one from the Alexandria database"}, "ground_state": {"method": "r²SCAN", "program": "dft", "energy_above_hull_meV_per_atom": 58, "band_gap_eV": 7.8, "magnetic_order": "none"}, "notes_on_the_results": {"notes": ["The gap with spin–orbit coupling is HSE06's, less the 0.04 eV that the coupling takes from the gap in r²SCAN on this structure.", "The remaining notes are on the crystal's structure and ground state.", "The crystal's relaxation began in space group C2/m with 8 atoms in the primitive cell, and ended within 0.03 Å of the higher symmetry of space group Fm-3m.", "The crystal lies 58 meV per atom above another structure of this formula, one from the Materials Project in space group Cmme."], "on_the_method": {"known_error": "In our tests on 19 halides to which it gave over 6 eV, HSE06 was 2 eV narrower than the measured gap on average."}}, "run_times": {"this_property": ["HSE06 single point with band energies (8 atoms, 3×3×3 k-mesh, bands at 8 k-points): 5 s on 16 vCPUs (AMD EPYC).", "r²SCAN+SOC single point with band energies (8 atoms, 60 k-points, with a search for the band edges over many further k-points): 8 s on 16 vCPUs (AMD EPYC).", "Together these used 3.5 vCPU-minutes.", "Of these, the runs added for a study of the band edges with spin–orbit coupling (methods run: r²SCAN+SOC) used 2.1 vCPU-minutes.", "A calculation may also rest on runs that weren't added for it."]}}